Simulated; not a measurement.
{"formula": "Y13Al2", "space_group": "P-1", "property": "relaxed structure and formation energy", "method": {"name": "r²SCAN", "program": "dft", "known_error": "On alloys and other crystals with few anions or none in our tests, it missed measured formation enthalpies by 0.05 eV per atom and volumes by 1.5% on average. Its competing phases and elements may have used any of our builds. Put on one zero, their energies agreed within 0.13 meV per atom in nine of ten, but about one magnetic run in fifty ended in another state."}, "notes": ["A learned potential took the relaxation's first steps, and DFT finished it. No distortion of lower symmetry was looked for, except any that an order of spins or orbitals brings, so the crystal may be unstable against one.", "The hull is built from a list of measured and predicted phases of these elements, in the same method. Most of those were relaxed by a learned potential and then loosely by DFT, which in a few left the potential's cell as it was.", "In our tests the cohesive energies of 22 transition metals missed by 0.4 eV per atom on average, and a compound carries its elements' errors in proportion.", "The states at the Fermi level are averaged over about 0.1 eV.", "A label such as Y1 counts that element's sites, in the structure's order.", "The formation energy is relative to hcp Y (ferromagnetic in r²SCAN, unlike the real metal; the moments lower that metal by about 40 meV per Y atom) and fcc Al.", "Our list of phases has no other structure of this formula, so none was compared.", "r²SCAN can give a metal moments that are too large, or that the real one lacks, and can choose the wrong order."], "structure": {"cell": {"a": 6.699, "b": 8.537, "c": 9.159, "alpha": 64.33, "beta": 89.34, "gamma": 80.31}, "sites": [["Y", "1a", 0, 0, 0], ["Y", "2i", 0.0344, 0.5041, 0.6959], ["Y", "2i", 0.229, 0.0047, 0.5784], ["Y", "2i", 0.2546, 0.1995, 0.162], ["Y", "2i", 0.2765, 0.6425, 0.9643], ["Y", "2i", 0.4433, 0.1735, 0.8179], ["Y", "2i", 0.4759, 0.3952, 0.3862], ["Al", "2i", 0.1618, 0.7785, 0.3566]], "relaxed_in": "r²SCAN", "before_relaxation": {"source": "a calculated one from the Alexandria database", "space_group": "P-1", "cell": {"a": 6.682, "b": 8.511, "c": 9.132, "alpha": 63.6, "beta": 89.05, "gamma": 79.96}, "sites": [["Y", "1a", 0, 0, 0], ["Y", "2i", 0.0344, 0.5003, 0.7017], ["Y", "2i", 0.2312, 0.0111, 0.5723], ["Y", "2i", 0.2514, 0.2047, 0.1555], ["Y", "2i", 0.2782, 0.6487, 0.9595], ["Y", "2i", 0.4467, 0.1717, 0.8157], ["Y", "2i", 0.4731, 0.3983, 0.3809], ["Al", "2i", 0.1624, 0.7786, 0.3614]]}}, "values": {"formation_energy_eV_per_atom": -0.031, "energy_above_hull_meV_per_atom": 103, "cohesive_energy_eV_per_atom": 4.08, "band_gap_eV": 0.0, "states_at_fermi_level_per_eV_per_atom": 0.91, "unenhanced_sommerfeld_coefficient_mJ_per_K2_per_mol_of_atoms": 2.16, "density_g_per_cm3": 4.33, "volume_Å3_per_atom": 30.95, "magnetic_order": "antiferromagnetic", "kind_of_order_is_decided_in_this_method": true, "net_moment_μB_per_formula_unit": 0.0, "dimensions_of_bonding": 3, "is_polar": false, "nearest_neighbours_Å": {"Y–Al": 3.07, "Y–Y": 3.33}, "neighbours": {"Y1": "2 Al at 3.08 Å and 8 Y at 3.35 to 3.88 Å", "Y2": "2 Al at 3.14 and 3.19 Å and 10 Y at 3.38 to 4.05 Å", "Y3": "2 Al at 3.15 and 3.43 Å and 9 Y at 3.43 to 3.94 Å", "Y4": "12 Y at 3.35 to 4.16 Å and 1 Al at 3.41 Å", "Y5": "11 Y at 3.40 to 3.71 Å", "Y6": "1 Al at 3.07 Å and 10 Y at 3.35 to 3.88 Å", "Y7": "2 Al at 3.09 and 3.48 Å and 10 Y at 3.33 to 3.71 Å", "Al": "9 Y at 3.07 to 3.48 Å"}, "lowest_mixture_of_other_formulas": [{"formula": "Y", "share_of_atoms": 0.6}, {"formula": "Y2Al", "space_group": "Pnma", "share_of_atoms": 0.4, "formation_energy_eV_per_atom": -0.336, "structure_is_from": "the Materials Project"}], "energy_above_that_mixture_meV_per_atom": 103}, "run_times": {"relaxation_and_ground_state": ["The learned potential PET-MAD, first guess at the structure, which DFT may not use (15 atoms): 11 s on 4 vCPUs (AMD EPYC).", "r²SCAN single point, 44 runs: from 10 s (15 atoms, 120 k-points, light settings) to 8.5 min (30 atoms, 60 k-points, spin-polarised, light settings) on 16 vCPUs, summing to 2.4 h.", "r²SCAN relaxation, 2 runs (15 atoms, spin-polarised): 4.2 min (80 k-points, 7 steps) and 8.8 min (96 k-points, 6 steps) on 16 vCPUs (Intel Xeon).", "r²SCAN single point with band energies (15 atoms, 210 k-points, bands at 258 k-points, spin-polarised): 7.0 min on 16 vCPUs (Intel Xeon).", "Together these used 44 vCPU-hours."]}}